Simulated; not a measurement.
{"material": "amorphous B₆₉H₂₅Si₆ at 1.876 g/cm³", "family": "covalent amorphous films", "design": {"base": "B", "second": "H", "second_percent": 25, "third": "Si", "third_percent": 6, "fourth": null, "fourth_percent": 0, "packing": 87}, "nominal_atomic_percent": {"B": 69.0, "H": 25.0, "Si": 6.0}, "method": "One cell of this glass, which learned potentials quenched from the melt and DFT then relaxed. One cell's values scatter about the glass's. Springs hindered gas molecules from forming while it was hot, and where there is Si they also hinder any O from bonding to C or H. The density is an input. So fast a quench leaves far more dangling bonds than a real film has, and the composition may really crystallise or unmix. VASP then calculated the cells in r²SCAN+rVV10 at one k-point, without spin. A cell counts as relaxed if no force is over 0.15 eV/Å. A learned potential proposes how the ions follow a strain or a field, and directions in which it slides are pinned. That can leave one cell's modulus a fifth too high. The moduli are Voigt's averages, an upper bound. Neighbours are counted within 0.4 Å of the sum of their covalent radii but not across four-membered rings, and their means are over the atoms other than hydrogen. The mean bond length averages each kind of bond's median, and leaves out bonds to hydrogen. The formation energy is from the elements' crystals and molecules, whose runs had their own cutoff and k-meshes, with no correction. The electrons' responses are plain r²SCAN's. The spectrum is of independent electrons on a finer mesh, with the empty bands raised by HSE06's shift. The index is at 633 nm, from ε∞ in a finite field, with that spectrum's dispersion. A defect's absorption can pull a cell's index below √ε∞.", "check_against_measurements": {"summary": "Against measurements on deposited films, at their measured densities, this method's mean error, and its root-mean-square error in a change, were: Young's modulus 15% high and 31% (9 cases, and 4 with no value); index 31% high and 76% (10 cases, and 7 with no value); dielectric constant κ 4% low and 23% (13 cases, and 1 with no value). Over amorphous materials of all sorts, they were 1% high and 2% for 50 bond lengths, and 1% high and 13% for 53 coordination numbers. The index did no better than predicting no change. No formation energy or thermal conductivity was compared.", "properties": {"Young's modulus": {"bar": "missed, with an error in a change of 31%, against a bar of 22% and 143% for predicting no change", "least_change_taken_as_resolved": "37%"}, "dielectric constant κ": {"bar": "missed, with an error in a change of 23%, against a bar of 15% and 40% for predicting no change", "least_change_taken_as_resolved": "27%"}, "mean bond length": {"bar": "missed, with an error in a change of 2.7% among films, against a bar of 2% and 22% for predicting no change", "least_change_taken_as_resolved": "4%"}, "mean coordination number": {"bar": "missed, with an error in a change of 13% (15% among films), against a bar of 10% and 69% for predicting no change", "least_change_taken_as_resolved": "17%"}}, "failed": {"refractive index": "an error in a change of 76%, against a bar of 3.5% and 18% for predicting no change"}}, "atoms_in_the_cell": {"B": 82, "H": 30, "Si": 7}, "density_g_per_cm3": 1.876, "youngs_modulus_gpa": 153.984, "mean_coordination": 5.854, "mean_bond_length_angstrom": 1.819, "formation_energy_ev_per_atom": 0.148, "pressure_gpa": -0.148, "bulk_modulus_gpa": 84.839, "shear_modulus_gpa": 64.294, "failures": [], "structure_from_the_learned_potential": {"cubic_cell_side_angstrom": 9.951, "positions_angstrom": {"B": [[6.777, 3.328, 4.629], [4.6, 1.666, 6.325], [1.021, 3.53, 9.354], [6.414, 1.174, 2.702], [4.815, 2.518, 4.768], [1.186, 2.381, 6.237], [0.36, 1.995, 2.246], [7.056, 7.941, 9.707], [7.133, 0.098, 5.985], [6.851, 6.118, 9.704], [0.673, 1.855, 9.215], [5.951, 2.877, 6.119], [3.451, 0.924, 9.596], [4.21, 4.027, 8.924], [4.68, 1.379, 3.374], [5.998, 9.234, 4.991], [0.4, 3.236, 3.453], [0.702, 5.25, 2.873], [3.526, 5.755, 1.885], [3.106, 1.325, 2.658], [0.753, 6.818, 2.071], [1.451, 4.829, 4.38], [1.85, 5.532, 1.536], [0.924, 4.641, 6.155], [7.082, 5.4, 8.029], [1.768, 0.884, 5.732], [9.259, 7.38, 7.67], [8.364, 8.457, 8.727], [5.392, 0.014, 6.453], [0.62, 0.792, 7.009], [9.136, 4.443, 2.909], [1.467, 8.005, 3.144], [3.245, 4.589, 4.326], [7.653, 4.771, 3.775], [2.426, 5.678, 5.593], [1.61, 2.675, 7.889], [2.487, 4.255, 8.671], [5.655, 9.875, 3.5], [2.307, 6.022, 8.693], [4.033, 2.461, 9.837], [2.137, 0.027, 7.1], [9.527, 7.011, 0.876], [6.316, 1.386, 6.959], [4.68, 0.489, 4.917], [7.908, 4.605, 9.337], [1.717, 7.369, 4.844], [3.094, 8.046, 3.951], [1.832, 5.429, 7.236], [5.22, 3.469, 0.25], [7.528, 2.071, 3.699], [3.322, 7.192, 5.521], [0.401, 3.477, 5.125], [8.833, 2.729, 2.629], [8.44, 5.492, 0.737], [8.572, 4.502, 7.763], [0.439, 6.722, 3.799], [2.49, 7.248, 1.818], [5.839, 2.662, 3.313], [1.266, 2.373, 0.798], [4.167, 5.715, 5.216], [1.818, 0.832, 0.172], [2.028, 2.751, 2.332], [8.757, 3.52, 4.338], [9.925, 7.923, 9.321], [7.253, 7.19, 8.038], [2.886, 1.684, 6.876], [2.903, 1.805, 1.058], [7.863, 4.303, 1.934], [4.121, 7.146, 2.705], [9.689, 4.83, 9.189], [7.322, 0.257, 4.114], [2.332, 4.38, 2.793], [2.042, 1.053, 8.401], [8.274, 6.074, 6.964], [0.602, 6.355, 8.92], [8.628, 8.434, 0.476], [4.525, 5.593, 3.452], [4.576, 7.155, 4.349], [9.886, 5.58, 7.489], [1.496, 5.083, 9.903], [7.776, 7.052, 1.081], [7.458, 1.876, 5.601]], "H": [[9.32, 6.896, 4.272], [4.945, 7.654, 2.024], [8.281, 9.596, 3.753], [7.267, 7.121, 2.158], [3.21, 6.777, 8.907], [2.546, 8.897, 7.285], [8.556, 3.478, 7.2], [7.458, 5.899, 4.08], [1.389, 9.744, 0.734], [4.201, 0.004, 9.583], [9.649, 8.078, 6.664], [6.069, 8.589, 9.835], [8.034, 6.197, 5.82], [4.999, 5.36, 6.059], [2.697, 7.955, 0.887], [4.891, 9.238, 7.239], [7.725, 1.752, 0.15], [1.204, 8.044, 5.664], [3.566, 7.733, 6.531], [5.699, 7.868, 4.791], [6.404, 7.663, 7.356], [9.488, 1.526, 9.127], [0.853, 8.697, 9.195], [8.195, 9.693, 8.471], [8.714, 9.466, 1.063], [3.729, 3.36, 4.692], [5.307, 9.061, 2.742], [6.676, 1.478, 8.092], [8.528, 2.075, 6.075], [6.657, 0.909, 1.581]], "Si": [[4.922, 5.461, 0.345], [1.259, 0.195, 2.541], [8.866, 9.665, 6.928], [5.524, 4.318, 7.446], [5.844, 4.382, 2.435], [7.149, 3.091, 0.386], [2.872, 0.065, 4.3]]}}, "structure_relaxed_by_dft": {"cubic_cell_side_angstrom": 9.951, "positions_angstrom": {"B": [[6.841, 3.288, 4.635], [4.643, 1.646, 6.293], [0.973, 3.559, 9.386], [6.52, 1.148, 2.708], [4.92, 2.472, 4.748], [1.179, 2.266, 6.166], [0.406, 2.032, 2.218], [6.998, 7.985, 9.764], [7.167, 0.083, 6.0], [6.822, 6.158, 9.689], [0.623, 1.915, 9.191], [5.988, 2.871, 6.125], [3.38, 1.01, 9.435], [4.196, 4.065, 8.875], [4.733, 1.389, 3.304], [6.043, 9.277, 4.96], [0.457, 3.322, 3.381], [0.75, 5.184, 2.858], [3.522, 5.797, 1.812], [3.166, 1.362, 2.61], [0.731, 6.809, 2.156], [1.457, 4.798, 4.364], [1.854, 5.543, 1.533], [0.9, 3.906, 6.532], [7.069, 5.449, 7.97], [1.85, 0.794, 5.689], [9.191, 7.45, 7.82], [8.311, 8.546, 8.819], [5.401, 9.944, 6.43], [0.653, 0.682, 6.943], [9.137, 4.443, 2.915], [1.42, 7.942, 3.251], [3.226, 4.56, 4.343], [7.689, 4.753, 3.826], [2.456, 5.696, 5.644], [1.567, 2.861, 7.85], [2.441, 4.342, 8.641], [5.694, 9.87, 3.469], [1.993, 6.039, 8.543], [4.022, 2.539, 9.767], [2.171, 9.939, 7.107], [9.514, 7.044, 0.927], [6.344, 1.35, 6.956], [4.727, 0.475, 4.884], [7.804, 4.589, 9.277], [1.785, 7.328, 4.925], [3.111, 8.029, 3.915], [1.682, 5.235, 7.095], [5.148, 3.498, 0.416], [7.601, 2.062, 3.705], [3.387, 7.164, 5.525], [0.445, 3.442, 5.043], [8.851, 2.757, 2.572], [8.372, 5.48, 0.7], [8.577, 4.597, 7.735], [0.546, 6.514, 3.934], [2.473, 7.275, 1.885], [5.903, 2.647, 3.295], [1.286, 2.383, 0.777], [4.204, 5.689, 5.173], [1.789, 0.847, 0.077], [2.131, 2.73, 2.333], [8.812, 3.467, 4.3], [9.858, 8.034, 9.441], [7.253, 7.251, 8.085], [2.922, 1.632, 6.826], [2.942, 1.764, 0.993], [7.901, 4.282, 1.888], [4.128, 7.141, 2.676], [9.554, 4.835, 9.247], [7.376, 0.254, 4.106], [2.432, 4.395, 2.755], [1.892, 1.128, 8.294], [8.321, 6.158, 6.999], [0.338, 6.382, 9.303], [8.546, 8.49, 0.583], [4.499, 5.535, 3.393], [4.589, 7.13, 4.298], [9.919, 5.745, 7.708], [1.474, 5.1, 9.917], [7.725, 7.049, 1.107], [7.489, 1.849, 5.62]], "H": [[9.457, 6.641, 4.479], [4.976, 7.633, 1.994], [8.326, 9.561, 3.761], [7.215, 7.057, 2.185], [2.748, 6.963, 8.579], [2.621, 8.898, 7.403], [8.59, 3.579, 7.14], [7.438, 5.864, 4.155], [1.383, 9.772, 0.607], [4.214, 0.169, 9.279], [9.678, 8.1, 6.81], [6.002, 8.626, 9.885], [8.155, 6.367, 5.852], [5.102, 5.346, 5.96], [2.623, 8.021, 0.965], [4.919, 9.203, 7.213], [7.649, 1.729, 0.073], [1.246, 8.026, 5.722], [3.674, 7.714, 6.525], [5.681, 7.837, 4.7], [6.449, 7.745, 7.364], [9.425, 1.631, 9.092], [0.846, 8.713, 9.246], [8.179, 9.752, 8.483], [8.58, 9.501, 1.208], [3.736, 3.351, 4.693], [5.319, 9.054, 2.711], [6.685, 1.465, 8.097], [8.536, 2.082, 6.116], [6.792, 0.88, 1.592]], "Si": [[4.893, 5.478, 0.3], [1.243, 0.211, 2.656], [8.897, 9.63, 6.941], [5.526, 4.338, 7.389], [5.863, 4.388, 2.41], [7.11, 3.068, 0.362], [2.981, 0.034, 4.225]]}}, "run_times": ["melt and quenches on learned NEPs in LAMMPS, and an anneal on PET-MAD-S 1.6, 6 runs (119 to 122 atoms): 7,757 to 9,946 s each on 4 vCPUs (AMD EPYC).", "r²SCAN+rVV10 relaxation in VASP, 6 runs (119 to 122 atoms): 357 to 863 s each on 16 vCPUs (AMD EPYC, Intel Xeon).", "r²SCAN response to a field in VASP, 3 runs (119 to 122 atoms): 825 to 1,260 s each on 16 vCPUs (AMD EPYC).", "r²SCAN+rVV10 force constants in VASP, 2 runs (119 to 122 atoms): 350 to 499 s each on 16 vCPUs (AMD EPYC, Intel Xeon).", "r²SCAN+rVV10 elastic constants in VASP, 4 runs (119 to 122 atoms): 706 to 1,082 s each on 16 vCPUs (AMD EPYC, Intel Xeon).", "HSE06 levels in VASP, 4 runs (119 to 122 atoms): 48 to 148 s each on 16 vCPUs (AMD EPYC, Intel Xeon).", "r²SCAN optical spectrum in VASP, 4 runs (119 to 122 atoms): 239 to 310 s each on 16 vCPUs (AMD EPYC).", "r²SCAN+rVV10 force constants in VASP, with no result: 254 s on 16 vCPUs (Intel Xeon).", "r²SCAN+rVV10 elastic constants in VASP, with no result, 2 runs: 479 to 791 s each on 16 vCPUs (AMD EPYC).", "r²SCAN response to a field in VASP, with no result: 54 s on 16 vCPUs (Intel Xeon)."]}